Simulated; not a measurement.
{"formula": "Ti2Ir", "space_group": "I4/mmm", "property": "surface energy and work function", "of": {"face": "(0 0 1)", "termination": "Ti, with Ir at 1.58 Å beneath it as cut"}, "method": {"name": "r²SCAN on a slab", "program": "dft", "known_error": "In our r²SCAN tests, work functions were 0.2 eV too low on average and up to 0.7 (37 faces of 16 crystals), and five elements' mean surface energies within 21% of measurement; compounds' are untested."}, "notes": ["The surface stress is rough: in our test on one face of a metal, it went from 0.8 to 1.9 N/m with the mesh and the thickness.", "The cut breaks 42.7 Ti–Ti (2.76 Å) and 21.3 Ti–Ir (3.30 Å) bonds per nm², for the two new faces together.", "The slab is bare and stoichiometric. A learned potential (PET-OMat) chose its cut and starting positions, from which r²SCAN relaxed it. A reconstruction may have been missed, and no other thickness was tried.", "The values leave out spin–orbit coupling."], "caution": "The crystal's structure or ground state is in some doubt; see the notes after the results.", "values": {"surface_energy_J_per_m2": 2.79, "work_function_eV": 4.28, "tensile_surface_stress_averaged_over_directions_N_per_m": 2.0, "outer_atoms_move_out_from_slab_middle_A": {"Ti": -0.06}}, "structure": {"cell": {"a": 3.061, "c": 9.756}, "sites": [["Ti", "4e", 0, 0, 0.3378], ["Ir", "2a", 0, 0, 0]], "relaxed_in": "r²SCAN", "starting_structure": "a calculated one, made by putting other elements into a structure from the Materials Project or the Crystallography Open Database and relaxing it with the learned potential PET-OMat", "slab": {"atoms": 9, "thickness_A": 14.6, "surface_cell": {"a": 3.06, "b": 3.06, "gamma": 90.0}}}, "ground_state": {"method": "r²SCAN", "program": "dft", "energy_above_hull_meV_per_atom": 0, "magnetic_order": "none"}, "notes_on_the_results": {"notes": ["Another cut of this face gives 2.64 J/m².", "The remaining notes are on the crystal's structure and ground state.", "Learned potentials relaxed some other structures of this formula and put them higher, and DFT didn't calculate them, so one may still be lower."]}, "run_times": {"this_property": ["The learned potential PET-OMat, first guess at the structure, which DFT may not use (3 atoms): 11 s on 4 vCPUs (Intel Xeon).", "The learned potential PET-OMat, screening and relaxations of candidate slabs, 3 runs (at most 112 atoms): from 16 s (1 face) to 84 s (13 faces) on 16 vCPUs, summing to 2.0 min.", "r²SCAN relaxation in a fixed cell, 2 runs (cell with vacuum): 21 s (21 atoms, 81 k-points, 4 steps) and 42 s (15 atoms, 84 k-points, 5 steps) on 16 vCPUs (AMD EPYC).", "r²SCAN relaxation in a fixed cell, 2 runs (cell with vacuum): 29 s (9 atoms, 144 k-points, 6 steps) and 66 s (18 atoms, 81 k-points, 4 steps) on 4 vCPUs (Intel Xeon 6975P-C).", "r²SCAN single point, 2 runs (cell with vacuum): 20 s (15 atoms, 198 k-points) and 42 s (21 atoms, 169 k-points) on 16 vCPUs.", "r²SCAN single point, 6 runs: from 16 s (3 atoms, 4,536 k-points) to 78 s (18 atoms, 169 k-points, cell with vacuum) on 4 vCPUs, summing to 4.3 min.", "Together these used 90 vCPU-minutes.", "These runs were for 4 cuts of its faces together."]}}